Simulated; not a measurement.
{"formula": "Sc5MgIn6", "space_group": "Immm", "property": "electric field gradients and quadrupole couplings", "method": {"name": "r²SCAN", "program": "dft", "known_error": "In our tests on 74 crystals, none a known magnet or with a U, 83 quadrupole couplings lay typically 10% from the measured ones, but small ones can be far off, and in four salts with nearly degenerate d orbitals Fe's Mössbauer splittings were mostly 1.6 to 3 times too large."}, "notes": ["The gradients are for atoms at rest. Vzz is the tensor's principal value of largest size. A coupling is the size of eQVzz/h, for the isotope's tabulated quadrupole moment Q (Stone, IAEA, INDC(NDS)-0833, 2021). A site's number counts its element's sites in the structure's order.", "Spin–orbit coupling is left out, which can move the gradients at and beside In. In our tests it moved some heavy elements' by next to nothing, and Bi's in Bi₂Se₃ by over half.", "The gradients are those of the magnetic state, whose order, uneven filling of the orbitals or slight distortion can give a site a gradient or an asymmetry that the structure's symmetry forbids. Where it makes a site's atoms differ, the largest is given. An NQR line leaves out the hyperfine field of that order, which would split it.", "The remaining notes are on the crystal's structure and ground state.", "r²SCAN can give a metal moments that are too large, or that the real one lacks, and can choose the wrong order."], "caution": "Some of these results are doubtful; see the notes after them.", "structure": {"cell": {"a": 4.506, "b": 8.7, "c": 13.588}, "sites": [["Sc", "2a", 0, 0, 0], ["Sc", "4i", 0, 0, 0.3375], ["Sc", "4j", 0.5, 0, 0.1651], ["Mg", "2d", 0.5, 0, 0.5], ["In", "4h", 0, 0.2504, 0.5], ["In", "8l", 0, 0.2497, 0.1685]], "relaxed_in": "r²SCAN", "starting_structure": "a calculated one from the Alexandria database"}, "values": {"sites": {"Sc1": {"Vzz_1e21_V_per_m2": 1.77, "asymmetry": 0.15, "isotope": "45Sc", "quadrupole_coupling_size_MHz": 9.44, "highest_NQR_line_MHz": 2.02}, "Sc2": {"Vzz_1e21_V_per_m2": -0.13, "asymmetry": 0.06, "isotope": "45Sc", "quadrupole_coupling_size_MHz": 0.711, "highest_NQR_line_MHz": 0.152}, "Sc3": {"Vzz_1e21_V_per_m2": 1.26, "asymmetry": 0.53, "isotope": "45Sc", "quadrupole_coupling_size_MHz": 6.7, "highest_NQR_line_MHz": 1.39}, "Mg": {"Vzz_1e21_V_per_m2": -0.71, "asymmetry": 0.86, "isotope": "25Mg", "quadrupole_coupling_size_MHz": 3.43, "highest_NQR_line_MHz": 0.929}, "In1": {"Vzz_1e21_V_per_m2": -11.8, "asymmetry": 0.58, "Vzz_axis": "along b", "isotope": "115In", "quadrupole_coupling_size_MHz": 221, "highest_NQR_line_MHz": 35.8}, "In2": {"Vzz_1e21_V_per_m2": -13.6, "asymmetry": 0.3, "isotope": "115In", "quadrupole_coupling_size_MHz": 253, "highest_NQR_line_MHz": 41.9}}}, "ground_state": {"method": "r²SCAN", "program": "dft", "energy_above_hull_meV_per_atom": 23, "magnetic_order": "antiferromagnetic"}, "notes_on_the_results": {"notes": ["By Löwdin's projections, In1's p orbital along the axis of Vzz holds 1.07 electrons, and the two across it 0.79 each on average; In2's p orbital along the axis of Vzz holds 1.05 electrons, and the two across it 0.77 each on average. These counts move charge from anions to cations, so they compare only between sites with like neighbours, and to about 0.03 electron. In our tests such counts followed large changes of a gradient, but not always those of about 10%.", "At Sc1, Sc2, Sc3 and Mg, a coarser mesh of k-points may change the gradient by up to a quarter, or by 0.04 × 10²¹ V/m² where it is small.", "Where the asymmetry is near 1, Vzz's sign and axis say little."]}, "run_times": {"this_property": ["r²SCAN single point with electric field gradients, 2 runs (24 atoms, spin-polarised): 2.4 min (225 k-points) and 3.7 min (392 k-points) on 16 vCPUs (AMD EPYC).", "r²SCAN single point (24 atoms, 288 k-points, spin-polarised): 4.3 min on 16 vCPUs (AMD EPYC).", "Together these used 2.8 vCPU-hours."]}}